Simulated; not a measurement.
{"formula": "Ca3CuAg3", "space_group": "C2/m", "property": "relaxed structure and formation energy", "method": {"name": "r²SCAN", "program": "dft", "known_error": "On alloys and other crystals with few anions or none in our tests, it missed measured formation enthalpies by 0.05 eV per atom and volumes by 1.5% on average. Its competing phases and elements may have used any of our builds. Put on one zero, their energies agreed within 0.13 meV per atom in nine of ten, but about one magnetic run in fifty ended in another state."}, "notes": ["A learned potential took the relaxation's first steps, and DFT finished it. No distortion of lower symmetry was looked for, except any that an order of spins or orbitals brings, so the crystal may be unstable against one.", "The hull is built from a list of measured and predicted phases of these elements, in the same method. Most of those were relaxed by a learned potential and then loosely by DFT, which in a few left the potential's cell as it was.", "In our tests the cohesive energies of 22 transition metals missed by 0.4 eV per atom on average, and a compound carries its elements' errors in proportion.", "The states at the Fermi level are averaged over about 0.1 eV.", "A label such as Ca1 counts that element's sites, in the structure's order.", "The formation energy is relative to fcc Ca, fcc Cu and fcc Ag.", "Our list of phases has no other structure of this formula, so none was compared."], "values": {"formation_energy_eV_per_atom": -0.241, "energy_above_hull_meV_per_atom": 32, "cohesive_energy_eV_per_atom": 2.92, "band_gap_eV": 0.0, "states_at_fermi_level_per_eV_per_atom": 0.48, "unenhanced_sommerfeld_coefficient_mJ_per_K2_per_mol_of_atoms": 1.13, "density_g_per_cm3": 4.96, "volume_Å3_per_atom": 24.27, "magnetic_order": "none", "dimensions_of_bonding": 3, "is_polar": false, "nearest_neighbours_Å": {"Cu–Ag": 2.58, "Ag–Ag": 2.8, "Ca–Cu": 3.07, "Ca–Ag": 3.08}, "neighbours": {"Ca1": "4 Cu (2 at 3.07, 1 at 3.24 and 1 at 3.51 Å), 7 Ag at 3.08 to 3.35 Å and 4 Ca (1 at 3.69, 1 at 3.77 and 2 at 3.87 Å)", "Ca2": "7 Ag (1 at 3.10, 2 at 3.17 and 4 at 3.24 Å) and 6 Ca (2 at 3.84, 2 at 3.95 and 2 at 3.96 Å)", "Ca3": "6 Ag at 3.13 to 3.25 Å, 2 Cu at 3.19 Å and 6 Ca at 3.77 to 3.96 Å", "Cu": "4 Ag (2 at 2.58, 1 at 2.62 and 1 at 2.81 Å) and 6 Ca at 3.07 to 3.51 Å", "Ag1": "3 Cu (2 at 2.58 and 1 at 2.81 Å), 1 Ag at 2.91 Å and 6 Ca at 3.08 to 3.35 Å", "Ag2": "2 Ag at 2.80 and 2.81 Å (111° apart) and 7 Ca at 3.10 to 3.25 Å", "Ag3": "1 Cu at 2.62 Å, 1 Ag at 2.80 Å and 7 Ca at 3.13 to 3.24 Å"}, "shortest_distances_of_other_pairs_Å": {"Cu–Cu": 3.94}, "lowest_mixture_of_other_formulas": [{"formula": "CaAg", "space_group": "Pnma", "share_of_atoms": 0.743, "formation_energy_eV_per_atom": -0.308, "structure_is_by_analogy": true}, {"formula": "CaCu5", "space_group": "P6/mmm", "share_of_atoms": 0.171, "formation_energy_eV_per_atom": -0.115, "structure_is_from": "the Materials Project"}, {"formula": "CaAg2", "space_group": "Imma", "share_of_atoms": 0.086, "formation_energy_eV_per_atom": -0.28, "structure_is_from": "the Materials Project"}], "energy_above_that_mixture_meV_per_atom": 32}, "structure": {"cell": {"a": 10.875, "b": 4.287, "c": 15.385, "beta": 108.66}, "sites": [["Ca", "4i", 0.0343, 0, 0.3899], ["Ca", "4i", 0.1047, 0, 0.9203], ["Ca", "4i", 0.2484, 0, 0.2395], ["Cu", "4i", 0.2636, 0, 0.6102], ["Ag", "4i", 0.3591, 0, 0.4607], ["Ag", "4i", 0.3904, 0, 0.9211], ["Ag", "4i", 0.462, 0, 0.7618]], "relaxed_in": "r²SCAN", "before_relaxation": {"source": "a calculated one from the Alexandria database", "space_group": "C2/m", "cell": {"a": 10.983, "b": 4.289, "c": 15.653, "beta": 108.47}, "sites": [["Ca", "4i", 0.0317, 0, 0.3892], ["Ca", "4i", 0.1052, 0, 0.9212], ["Ca", "4i", 0.2454, 0, 0.2389], ["Cu", "4i", 0.2668, 0, 0.6137], ["Ag", "4i", 0.3582, 0, 0.4612], ["Ag", "4i", 0.3892, 0, 0.9212], ["Ag", "4i", 0.4678, 0, 0.7638]]}}, "notes_on_the_results": {"notes": ["The CaAg in the mixture lies 2 meV per atom below a measured form, which is in space group Cmcm (COD 1509163).", "No lower state came from starting with parallel or opposed spins."]}, "run_times": {"relaxation_and_ground_state": ["The learned potential PET-MAD, first guess at the structure, which DFT may not use (14 atoms): 16 s on 4 vCPUs (AMD EPYC).", "r²SCAN single point (14 atoms, 36 k-points, spin-polarised): 55 s on 4 vCPUs (Intel Xeon).", "r²SCAN single point, 12 runs: from 8 s (14 atoms, 120 k-points, light settings) to 48 s (28 atoms, 60 k-points, spin-polarised, light settings) on 16 vCPUs, summing to 3.8 min.", "r²SCAN relaxation, 2 runs (14 atoms): 17 s (120 k-points, 5 steps) and 27 s (288 k-points, 4 steps) on 16 vCPUs (AMD EPYC).", "r²SCAN single point with band energies (14 atoms, 144 k-points, bands at 225 k-points): 41 s on 16 vCPUs (AMD EPYC).", "Together these used 87 vCPU-minutes."]}}